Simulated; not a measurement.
{"formula": "Sc4Pt3Ga", "space_group": "R-3m", "property": "relaxed structure and formation energy", "method": {"name": "r²SCAN", "program": "our DFT code", "known_error": "On alloys and other crystals with few anions or none in our tests, it missed measured formation enthalpies by 0.05 eV per atom and volumes by 1.5% on average. Its competing phases and elements may have used any of our builds. Put on one zero, their energies agreed within 0.13 meV per atom in nine of ten, but about one magnetic run in fifty ended in another state."}, "notes": ["A learned potential took the relaxation's first steps, and DFT finished it. No distortion of lower symmetry was looked for, except any that an order of spins or orbitals brings, so the crystal may be unstable against one.", "The values with spin–orbit coupling rest on a further run, with no atom moved. All the others leave it out. In our tests on six compounds, our DFT code and VASP differed by 0.01 eV per atom on average in the coupling's effect on the formation energy.", "The hull is built from a list of measured and predicted phases of these elements, in the same method. Most of those were relaxed by a learned potential and then loosely by DFT, which in a few left the potential's cell as it was.", "In our tests the cohesive energies of 22 transition metals missed by 0.4 eV per atom on average, and a compound carries its elements' errors in proportion.", "The states at the Fermi level are averaged over about 0.1 eV.", "A label such as Sc1 counts that element's sites, in the structure's order.", "The formation energy is relative to hcp Sc (ferromagnetic in r²SCAN, unlike the real metal; the moments lower that metal by about 40 meV per Sc atom), fcc Pt and α-Ga.", "Our list of phases has no other structure of this formula, so none was compared."], "values": {"formation_energy_eV_per_atom": -1.15, "energy_above_hull_meV_per_atom": 28, "cohesive_energy_eV_per_atom": 5.65, "band_gap_eV": 0.0, "states_at_fermi_level_per_eV_per_atom": 0.52, "unenhanced_sommerfeld_coefficient_mJ_per_K2_per_mol_of_atoms": 1.23, "density_g_per_cm3": 9.62, "volume_Å3_per_atom": 18.01, "magnetic_order": "none", "formation_energy_with_spin_orbit_eV_per_atom": -1.131, "band_gap_with_spin_orbit_eV": 0.0, "states_at_fermi_level_with_spin_orbit_per_eV_per_atom": 0.55, "dimensions_of_bonding": 3, "is_polar": false, "nearest_neighbours_Å": {"Sc–Pt": 2.77, "Sc–Ga": 2.88}, "neighbours": {"Sc1": "5 Pt (1 at 2.77, 3 at 2.78 and 1 at 2.79 Å), 3 Ga at 2.88 Å and 6 Sc (3 at 3.29 and 3 at 3.39 Å)", "Sc2": "7 Pt (3 at 2.84, 3 at 2.94 and 1 at 2.99 Å), 1 Ga at 2.92 Å and 6 Sc (3 at 3.24 and 3 at 3.29 Å)", "Pt1": "8 Sc (2 at 2.79 and 6 at 2.84 Å) [cube]", "Pt2": "8 Sc at 2.77 to 2.99 Å and 3 Ga at 3.20 Å", "Ga": "8 Sc (6 at 2.88 and 2 at 2.92 Å) and 6 Pt at 3.20 Å"}, "shortest_distances_of_other_pairs_Å": {"Pt–Pt": 3.41}, "lowest_mixture_of_other_formulas": [{"formula": "ScPt", "space_group": "Cmcm", "share_of_atoms": 0.5, "formation_energy_eV_per_atom": -1.32, "structure_is_from": "OQMD"}, {"formula": "Sc2PtGa", "space_group": "P2_1/m", "share_of_atoms": 0.5, "formation_energy_eV_per_atom": -1.037, "structure_is_by_analogy": true}], "energy_above_that_mixture_meV_per_atom": 28}, "structure": {"cell": {"a": 4.662, "c": 22.96}, "sites": [["Sc", "6c", 0, 0, 0.1216], ["Sc", "6c", 0, 0, 0.3726], ["Pt", "3a", 0, 0, 0], ["Pt", "6c", 0, 0, 0.2423], ["Ga", "3b", 0, 0, 0.5]], "relaxed_in": "r²SCAN", "before_relaxation": {"source": "a calculated one from the Alexandria database", "space_group": "R-3m", "cell": {"a": 4.689, "c": 23.047}, "sites": [["Sc", "6c", 0, 0, 0.1218], ["Sc", "6c", 0, 0, 0.3728], ["Pt", "3a", 0, 0, 0], ["Pt", "6c", 0, 0, 0.2431], ["Ga", "3b", 0, 0, 0.5]]}}, "notes_on_the_results": {"notes": ["The ScPt in the mixture lies 15 meV per atom below a measured form, which is in space group Pm-3m (COD 1523662).", "The relaxed crystal is itself among the listed phases, one from Alexandria.", "No lower state came from starting with parallel or opposed spins."]}, "run_times": {"relaxation_and_ground_state": ["The learned potential PET-MAD, first guess at the structure, which DFT may not use (8 atoms): 13 s on 4 vCPUs (AMD EPYC).", "Our DFT code, r²SCAN single point, 11 runs: from 7 s (8 atoms, 256 k-points, light settings) to 27 s (16 atoms, 128 k-points, spin-polarised, light settings) on 4 vCPUs (AMD EPYC), summing to 3.0 min.", "Our DFT code, r²SCAN relaxation (8 atoms, 256 k-points, 5 steps): 18 s on 4 vCPUs (AMD EPYC).", "Our DFT code, r²SCAN single point with band energies (8 atoms, 338 k-points, bands at 154 k-points): 19 s on 4 vCPUs (AMD EPYC).", "Our DFT code, r²SCAN single point with density of states (8 atoms, 196 k-points, 1,568-point k-mesh for the density of states): 14 s on 4 vCPUs (AMD EPYC).", "Our DFT code, r²SCAN+SOC single point with density of states (8 atoms, 196 k-points, 1,568-point k-mesh for the density of states): 21 s on 16 vCPUs (AMD EPYC).", "Together these used 22 vCPU-minutes."]}}